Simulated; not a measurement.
{"formula": "CaMgGe", "space_group": "Pnma", "property": "point defect", "of": {"defect": "Li on Mg's site"}, "method": {"name": "r²SCAN supercell at one k-point, searched from several starting structures in PBEsol, corrected for its size, and set against HSE06's band edges", "program": "VASP 6.6.1, with our DFT code for the band edges and the permittivity, and pydefect 0.10.1 for the correction", "known_error": "Twenty-four acceptors' levels were 0.26 eV from measured ones on average, and mostly too deep; formation energies were 0.5 eV off for Schottky and Frenkel pairs, nearly all in halides, and a like calculation of neutral oxygen vacancies was 0.8 eV off."}, "notes": ["Only the nearest neighbours are listed, so longer bonds may be left out."], "caution": "Some of these results are doubtful; see the notes after them.", "structure": {"cell": {"a": 7.5, "b": 4.439, "c": 8.33}, "sites": [["Ca", "4c", 0.0197, 0.25, 0.1805], ["Mg", "4c", 0.1428, 0.25, 0.5634], ["Ge", "4c", 0.2691, 0.25, 0.8856]], "relaxed_in": "r²SCAN", "starting_structure": "a calculated one from the Materials Project"}, "values": {"host_band_gap_eV": 0.29, "stable_charges": [0, -1], "transition_levels": [{"charges": "0/-1", "above_valence_band_eV": 0.01, "below_conduction_band_eV": 0.28, "kind": "shallow acceptor"}], "formation_energy_with_fermi_level_at_valence_band_top_eV": {"0": -0.17, "-1": -0.17}, "formation_energy_with_fermi_level_in_mid_gap_eV": -0.31, "growth_for_these_energies": {"favours_the_defect": "most", "chemical_potentials_from_elements_at_0_K_eV": {"Li": -0.27, "Mg": -0.45}, "in_equilibrium_with": ["solid LiCa₃Ge₃ from our own calculations", "solid Li₂CaGe from OQMD"]}}, "ground_state": {"method": "r²SCAN", "program": "our DFT code", "energy_above_hull_meV_per_atom": 0, "magnetic_order": "none"}, "notes_on_the_results": {"notes": ["Its formation energy is below zero at every Fermi level, so either the crystal takes up this defect in bulk, or a competing phase that would limit it isn't listed.", "Charges from +1 to −1 were calculated, in a supercell of 48 atoms whose images lie 11.2 Å apart. There, at one mean-value k-point, away from Γ, VASP relaxed six defect structures with PBEsol, and then, with r²SCAN, the best at each charge that the defect held. A relaxation stops, often at its first step in the second functional, once it is predicted to gain under 4 meV more in the first or 8 meV in the second, and that gain is counted. One that runs out of steps may have up to 50 meV left. The size correction (after Kumagai and Oba) uses a static permittivity of 24 to 28 by axis, from our DFT code's perturbation theory with r²SCAN. That functional gives this crystal a direct gap of only 0.28 eV, so the permittivity is a rough one, from a coarse k-mesh that avoids the points of high symmetry.", "Aligned by the mean electrostatic potential, HSE06's valence-band top lies 0.08 eV below r²SCAN's, and its conduction-band bottom 0.02 eV above r²SCAN's, whose gap is 0.19 eV with the supercell's settings. Unless it is said below, a deep level stays put while those edges move, so its depth changes by that edge's shift.", "The level (0/−1) is shallow: no deeper state of its hole was found by a search that began in PBEsol, and a hydrogen-like model with a calculated band mass of 0.3 free-electron masses binds it by under 0.01 eV.", "At a charge of −1, it has 4 Ge at 2.74 to 2.87 Å, 2 Mg at 3.20 to 3.24 Å and 3 Ca at 3.26 Å, where Mg had 4 Ge at 2.75 to 2.85 Å, 2 Mg at 3.26 Å and 3 Ca at 3.31 Å.", "The remaining notes are on the crystal's structure and ground state.", "Learned potentials relaxed some other structures of this formula and put them higher, and DFT didn't calculate them, so one may still be lower.", "In r²SCAN, a gap as narrow as this crystal's is often half the real one, or less."]}, "run_times": {"this_property": ["Our DFT code, r²SCAN single point (12 atoms, 45 k-points): 7 s on 4 vCPUs (AMD EPYC).", "Our DFT code, HSE06 single point with band energies, 2 runs (12 atoms, 54 k-points, bands at 4 k-points): 96 s to 2.0 min each on 16 vCPUs (AMD EPYC).", "Our DFT code, r²SCAN single point with band energies (12 atoms, 72 k-points, bands at 4 k-points): 12 s on 4 vCPUs (AMD EPYC).", "Our DFT code, r²SCAN DFPT permittivity and Born charges with their ground state (12 atoms, 45 k-points): 3.3 min on 16 vCPUs (AMD EPYC).", "Our DFT code, r²SCAN DFPT Γ-point phonons with their ground state (12 atoms, 45 k-points): 9.2 min on 16 vCPUs (AMD EPYC).", "pydefect, finite-size charge corrections, 5 runs: 1 to 3 s each on 4 vCPUs, summing to 10 s.", "Its runs, timed or not, include those on the perfect crystal, and any on an element, but not those behind its hull of competing phases."]}}